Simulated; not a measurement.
{"material": "amorphous SiO₂/largely crystalline HfO₂ with an oxide layer of 50% Ba and 50% Y, at 3.6×10¹⁴ cations/cm²", "family": "thinner and thicker dipole layers between amorphous silica and largely crystalline hafnia", "design": {"dopant": "Y", "codopant": "Ba", "share": 50, "cations": 4}, "added_cations_1e14_per_cm2": {"Ba": 1.81, "Y": 1.81}, "method": "Learned potentials made this structure. NEP89 quenched the two films, and PET-MAD relaxed them, and then, with every mass set to 25 u, melted the middle of the stack at 5000 K, held it at 3200 K for 4.5 ps, cooled it to 1400 K in 9 ps and then to 100 K, and relaxed it. r²SCAN at 500 eV (PAW, Γ point, dipole correction) then relaxed it for up to 12 steps, towards 0.12 eV/Å. Atoms tagged 0 stayed where the potentials put them, and those tagged 2 moved as one body. The undoped stacks' and crystalline oxides' values were calculated beforehand in the DFT code, with the same PAW files. A threshold shift is the vacuum step of a blank, which is the same stack with a layer of HfO₂, less this stack's. The blank's layer has as many cations as this one. What HSE06 adds to the blank is taken from a blank with eight. No cell was tested for whether bonds still join the silica to the hafnia.", "check_against_measurements": "At this dose the method failed its check. With La, Al and Y, mean shifts from the blank were 0.165 V off, where predicting no shift gives 0.166, though the three came out in the measured order. From the stack with no layer, which wasn't the check's zero, they were 0.05 V off. The measured values were interpolated or scaled from other doses, and the other elements and quantities are unchecked at this one. No measured shift was compared for Ba. Measured with Y alone, in other stacks: −0.14 V for 0.1 nm of its oxide, and −0.22 V for 0.7 nm (Zheng et al., IEEE Transactions on Electron Devices, 2022).", "limits": "There is no silicon channel, gate metal or fixed charge, and the layer was put at the interface by hand. The potentials have no explicit long-range electrostatics. PET-MAD's energies favour large dipoles more than r²SCAN's do, so it probably exaggerates differences between layers. The slab's free faces can set its gap. The melt's height is fixed by an assumed volume for each oxide, which the added thickness mostly repeats.", "note": "This is one small glass. Its step scatters from glass to glass by 0.6 to 1.2 V, depending on the layer, so only the mean of many is a prediction. A state's shares are as the DFT code divides it among the atoms, and another division would give other shares.", "zero_of_the_shifts": "The blank only adds HfO₂ to HfO₂, which should shift nothing, yet its vacuum step lies 0.21 ± 0.05 V from that of the stack with no layer, for an unknown cause. So the zero of these shifts is unsure by about that much, and those from the blank were mostly more negative than the measured ones.", "threshold_shift_of_all_cells_V": {"mean": -0.535, "standard_error": 0.074, "cells": 128, "mean_from_the_stack_with_no_layer": -0.322}, "r2SCAN": {"vacuum_step_hafnia_less_silica_eV": -0.257, "slab_gap_eV": 3.946, "highest_filled_state_shares": {"Si": 0.0, "O": 0.95, "Hf": 0.05, "Y": 0.0, "Ba": 0.0}, "lowest_empty_state_shares": {"Si": 0.03, "O": 0.4, "Hf": 0.37, "Y": 0.01, "Ba": 0.18}, "threshold_shift_V": -1.1, "largest_force_left_eV_per_angstrom": 0.063, "dopants": {"Ba": {"effective_coordination_number": 5.79, "oxygen_bond_angstrom": 2.741, "share_of_its_oxygens_on_Si": 0.71, "share_of_its_oxygens_on_Hf": 0.64}, "Y": {"effective_coordination_number": 6.07, "oxygen_bond_angstrom": 2.327, "share_of_its_oxygens_on_Si": 0.46, "share_of_its_oxygens_on_Hf": 0.77}}, "Si_O_Si_bridges": 42, "oxygens_on_one_Si": 12, "O_O_bonds": 0}, "structure_from_the_learned_potentials": {"cell_angstrom": [10.5, 10.5, 28.0], "elements": "Si Si O O O O Si Si O Si Si Si O O Si O O O O O Si Si Si O Si Si O O Si Si O Si O O O O O Si Si O O O O O O O O O O O Si O Si O O O Si O O O Si O O O O O O O O Si Si O O O O O O O O Hf Hf O Hf Hf O O Hf O O Hf Hf O O O Hf O O O O O O O Hf O O Hf Hf Hf Hf O O Hf Hf O O O Hf Hf O O O O O O Hf O O Hf Hf O O O O Hf O O Hf O O O Hf O Hf O Y O O Y O Ba Ba O O", "tags": "010100010111011111010101011000001110111100011011101101011010000110011010122222112222222112211212121211111112222112212221112122121212211111221111111111111", "positions_angstrom": [[0.085, 1.847, 6.249], [0.998, 8.036, 9.184], [5.733, 1.923, 8.911], [1.859, 5.005, 10.5], [9.48, 2.924, 5.618], [9.494, 8.159, 6.189], [8.336, 3.964, 6.244], [0.985, 9.484, 11.947], [6.788, 7.422, 5.959], [3.432, 4.695, 10.855], [6.814, 1.308, 9.988], [2.791, 0.069, 13.88], [6.843, 3.628, 5.67], [3.955, 7.371, 12.33], [4.877, 7.304, 10.996], [3.456, 4.788, 12.54], [4.58, 5.779, 10.438], [1.695, 10.075, 15.024], [8.656, 5.58, 6.14], [7.436, 4.079, 11.75], [0.212, 9.227, 6.54], [0.468, 4.326, 10.995], [4.4, 2.756, 8.516], [8.752, 2.34, 13.141], [8.275, 7.118, 6.621], [8.841, 7.169, 9.623], [1.235, 8.717, 10.594], [4.267, 8.167, 5.177], [3.259, 9.254, 5.928], [3.869, 7.798, 8.296], [1.657, 8.867, 5.816], [5.261, 3.991, 5.931], [6.461, 2.783, 14.006], [8.027, 6.061, 10.432], [0.071, 8.625, 12.999], [4.216, 2.88, 5.306], [6.329, 7.854, 11.455], [7.393, 9.06, 11.205], [8.318, 5.412, 11.871], [3.778, 3.37, 9.929], [1.594, 2.156, 5.7], [10.28, 0.24, 6.053], [2.362, 7.375, 8.724], [4.604, 8.186, 9.674], [2.46, 9.685, 12.569], [8.092, 7.309, 8.241], [8.323, 1.693, 9.484], [2.295, 1.592, 13.651], [8.73, 8.552, 10.431], [3.715, 9.208, 7.498], [7.255, 2.73, 12.605], [8.054, 6.047, 13.298], [5.203, 6.975, 5.856], [6.524, 1.798, 11.512], [8.313, 3.641, 7.825], [7.966, 9.44, 12.674], [9.167, 9.093, 13.72], [0.012, 2.103, 7.85], [10.398, 6.85, 9.337], [4.516, 6.73, 7.296], [3.172, 1.799, 5.977], [5.078, 5.465, 5.231], [3.427, 1.845, 7.588], [9.976, 5.32, 11.838], [10.098, 3.637, 9.834], [3.462, 0.288, 5.42], [4.916, 3.97, 7.543], [4.333, 10.39, 14.265], [6.75, 10.198, 10.242], [9.313, 2.744, 8.719], [3.667, 6.232, 13.472], [0.502, 9.185, 8.158], [10.493, 2.316, 15.177], [4.401, 4.284, 21.01], [1.925, 2.528, 22.767], [4.734, 6.033, 22.821], [9.983, 2.526, 22.822], [1.925, 6.031, 22.768], [6.071, 5.588, 18.354], [8.708, 4.354, 18.099], [3.291, 9.53, 21.294], [7.174, 9.532, 22.766], [5.879, 7.779, 22.396], [0.627, 4.276, 22.397], [4.401, 0.781, 21.01], [1.873, 7.781, 20.809], [0.626, 7.777, 22.396], [9.053, 0.92, 17.139], [7.976, 7.381, 17.043], [0.629, 0.776, 22.397], [8.542, 9.529, 21.294], [0.213, 4.287, 17.948], [5.295, 8.243, 17.858], [9.653, 0.778, 21.009], [5.097, 9.69, 15.998], [7.124, 7.777, 20.809], [6.775, 0.308, 16.594], [1.925, 9.529, 22.767], [8.52, 4.553, 16.062], [7.175, 6.032, 22.769], [3.673, 4.13, 17.217], [3.159, 9.52, 19.125], [5.245, 3.794, 18.451], [4.907, 5.945, 14.457], [3.206, 2.859, 19.24], [3.371, 7.744, 18.259], [0.226, 1.794, 13.198], [3.29, 6.033, 21.295], [5.876, 0.779, 22.397], [4.733, 9.53, 22.821], [7.171, 2.529, 22.766], [0.398, 0.673, 16.398], [8.374, 9.293, 16.494], [9.984, 6.027, 22.819], [1.874, 4.28, 20.811], [9.07, 7.924, 14.848], [8.54, 2.527, 21.295], [8.541, 6.028, 21.294], [4.731, 2.533, 22.823], [7.839, 9.5, 18.71], [1.605, 1.346, 17.714], [6.636, 8.666, 15.263], [9.651, 4.275, 21.01], [8.485, 2.593, 19.182], [3.291, 2.532, 21.294], [7.123, 0.779, 20.81], [0.048, 9.15, 16.74], [5.876, 4.281, 22.398], [2.084, 4.44, 18.534], [7.121, 4.281, 20.811], [8.52, 6.007, 19.198], [1.874, 0.782, 20.81], [9.652, 7.778, 21.007], [6.968, 7.381, 18.713], [5.412, 1.727, 18.876], [3.277, 5.943, 19.201], [7.286, 1.064, 18.542], [0.854, 3.331, 12.211], [4.402, 7.782, 21.008], [9.983, 9.527, 22.821], [3.381, 0.94, 18.505], [1.752, 6.839, 17.259], [1.538, 8.058, 15.718], [3.342, 8.555, 16.331], [7.037, 6.515, 15.13], [4.121, 0.815, 16.741], [6.828, 3.096, 17.325], [8.067, 2.264, 15.501], [2.27, 6.655, 14.278], [10.467, 5.138, 14.534], [4.105, 3.053, 14.861], [0.208, 0.382, 11.829], [9.251, 10.444, 14.663]]}, "structure_after_r2SCAN": {"cell_angstrom": [10.5, 10.5, 28.0], "elements": "Si Si O O O O Si Si O Si Si Si O O Si O O O O O Si Si Si O Si Si O O Si Si O Si O O O O O Si Si O O O O O O O O O O O Si O Si O O O Si O O O Si O O O O O O O O Si Si O O O O O O O O Hf Hf O Hf Hf O O Hf O O Hf Hf O O O Hf O O O O O O O Hf O O Hf Hf Hf Hf O O Hf Hf O O O Hf Hf O O O O O O Hf O O Hf Hf O O O O Hf O O Hf O O O Hf O Hf O Y O O Y O Ba Ba O O", "tags": "010100010111011111010101011000001110111100011011101101011010000110011010122222112222222112211212121211111112222112212221112122121212211111221111111111111", "positions_angstrom": [[0.085, 1.847, 6.249], [0.995, 8.025, 9.175], [5.733, 1.923, 8.911], [1.883, 5.008, 10.491], [9.48, 2.924, 5.618], [9.494, 8.159, 6.189], [8.336, 3.964, 6.244], [1.036, 9.449, 11.94], [6.788, 7.422, 5.959], [3.454, 4.692, 10.847], [6.822, 1.296, 9.974], [2.866, 0.046, 13.836], [6.843, 3.628, 5.67], [4.006, 7.348, 12.334], [4.903, 7.294, 10.987], [3.494, 4.772, 12.526], [4.605, 5.771, 10.425], [1.766, 10.076, 14.986], [8.656, 5.58, 6.14], [7.537, 4.016, 11.7], [0.212, 9.227, 6.54], [0.493, 4.325, 10.98], [4.4, 2.756, 8.516], [8.822, 2.282, 13.11], [8.275, 7.118, 6.621], [8.853, 7.148, 9.611], [1.253, 8.678, 10.587], [4.267, 8.167, 5.177], [3.259, 9.254, 5.928], [3.869, 7.798, 8.296], [1.657, 8.867, 5.816], [5.261, 3.991, 5.931], [6.545, 2.778, 13.985], [8.036, 6.034, 10.405], [0.108, 8.586, 12.969], [4.216, 2.88, 5.306], [6.362, 7.844, 11.419], [7.425, 9.053, 11.183], [8.352, 5.387, 11.839], [3.785, 3.363, 9.925], [1.594, 2.156, 5.7], [10.28, 0.24, 6.053], [2.362, 7.375, 8.724], [4.6, 8.183, 9.675], [2.519, 9.629, 12.551], [8.092, 7.309, 8.241], [8.329, 1.684, 9.468], [2.387, 1.568, 13.572], [8.761, 8.529, 10.421], [3.715, 9.208, 7.498], [7.332, 2.686, 12.581], [8.056, 6.0, 13.265], [5.203, 6.975, 5.856], [6.554, 1.767, 11.507], [8.313, 3.641, 7.825], [8.009, 9.433, 12.645], [9.212, 9.068, 13.688], [0.012, 2.103, 7.85], [10.404, 6.829, 9.298], [4.516, 6.73, 7.296], [3.172, 1.799, 5.977], [5.078, 5.465, 5.231], [3.427, 1.845, 7.588], [10.011, 5.345, 11.801], [10.114, 3.636, 9.823], [3.462, 0.288, 5.42], [4.916, 3.97, 7.543], [4.403, 10.358, 14.23], [6.782, 10.182, 10.207], [9.313, 2.744, 8.719], [3.712, 6.204, 13.466], [0.502, 9.185, 8.158], [10.589, 2.279, 15.147], [4.586, 4.278, 20.961], [2.11, 2.523, 22.718], [4.919, 6.028, 22.772], [10.169, 2.521, 22.773], [2.11, 6.025, 22.719], [6.22, 5.54, 18.313], [8.827, 4.348, 18.07], [3.476, 9.525, 21.246], [7.359, 9.526, 22.717], [6.064, 7.774, 22.347], [0.812, 4.27, 22.348], [4.586, 0.776, 20.962], [2.059, 7.776, 20.76], [0.812, 7.772, 22.347], [9.139, 0.911, 17.106], [8.057, 7.354, 17.0], [0.815, 0.771, 22.348], [8.727, 9.524, 21.245], [0.331, 4.289, 17.907], [5.4, 8.178, 17.798], [9.839, 0.772, 20.96], [5.177, 9.689, 15.978], [7.309, 7.771, 20.76], [6.861, 0.289, 16.564], [2.11, 9.523, 22.718], [8.608, 4.548, 16.034], [7.36, 6.027, 22.72], [3.782, 4.132, 17.15], [3.349, 9.531, 19.087], [5.352, 3.772, 18.391], [4.95, 5.907, 14.448], [3.354, 2.871, 19.181], [3.476, 7.742, 18.234], [0.306, 1.767, 13.175], [3.475, 6.027, 21.246], [6.062, 0.774, 22.348], [4.918, 9.524, 22.772], [7.357, 2.523, 22.717], [0.478, 0.656, 16.377], [8.444, 9.272, 16.464], [10.17, 6.022, 22.77], [2.059, 4.274, 20.762], [9.098, 7.889, 14.798], [8.726, 2.521, 21.246], [8.726, 6.022, 21.245], [4.916, 2.528, 22.774], [7.949, 9.475, 18.649], [1.697, 1.316, 17.685], [6.691, 8.645, 15.233], [9.836, 4.27, 20.962], [8.629, 2.586, 19.135], [3.476, 2.526, 21.245], [7.309, 0.774, 20.761], [0.113, 9.124, 16.684], [6.061, 4.276, 22.349], [2.212, 4.453, 18.495], [7.306, 4.276, 20.762], [8.676, 6.012, 19.148], [2.059, 0.776, 20.761], [9.837, 7.773, 20.958], [7.091, 7.352, 18.681], [5.531, 1.702, 18.828], [3.448, 5.929, 19.148], [7.412, 1.057, 18.51], [0.873, 3.338, 12.2], [4.588, 7.776, 20.959], [10.169, 9.522, 22.772], [3.485, 0.948, 18.465], [1.848, 6.83, 17.247], [1.622, 8.049, 15.716], [3.408, 8.58, 16.325], [7.085, 6.501, 15.12], [4.208, 0.834, 16.694], [6.948, 3.059, 17.29], [8.15, 2.261, 15.483], [2.322, 6.631, 14.267], [10.498, 5.144, 14.493], [4.188, 3.02, 14.826], [0.288, 0.36, 11.811], [9.322, 10.417, 14.625]]}, "run_times": ["melt and quench of 2 cells with the learned potential PET-MAD, 64 runs (153 atoms): 1,870 to 5,090 s each on 4 vCPUs (AMD EPYC, Intel Xeon).", "r²SCAN relaxation, 128 runs (153 atoms): 103 to 1,250 s each on 16 vCPUs (AMD EPYC, Intel Xeon).", "HSE06 single point, 4 runs (153 atoms): 381 to 768 s each on 16 vCPUs (AMD EPYC, Intel Xeon)."]}